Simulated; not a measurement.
{"formula": "BaZnAsF", "space_group": "P4/nmm", "property": "point defect", "of": {"defect": "O on F's site"}, "method": {"name": "r²SCAN supercell at one k-point, searched from several starting structures in PBEsol, relaxed in VASP, given its energies by single points in our DFT code, corrected for its size, and set against HSE06's band edges", "program": "VASP 6.6.1 for the supercells' structures, with our DFT code for their energies, our DFT code for the band edges and the permittivity, and pydefect 0.10.1 for the correction", "known_error": "Twenty-four acceptors' levels were 0.26 eV from measured ones on average, and mostly too deep; formation energies were 0.5 eV off for Schottky and Frenkel pairs, nearly all in halides, and a like calculation of neutral oxygen vacancies was 0.8 eV off. All those tests but the oxygen vacancies' had VASP's energies for the supercells, and not our DFT code's. The cells weren't relaxed again in our DFT code, which would usually change the energies only slightly."}, "notes": ["Charges from +1 to −1 were calculated, in a supercell of 48 atoms whose images lie 9.5 Å apart. There, at one mean-value k-point, away from Γ, VASP relaxed seven defect structures with PBEsol, and then, with r²SCAN, the best at each charge that the defect held. A relaxation stops, often at its first step in the second functional, once it is predicted to gain under 4 meV more in the first or 8 meV in the second, and that gain is counted. One that runs out of steps may have up to 50 meV left. The size correction (after Kumagai and Oba) uses a static permittivity of 13.5 to 17.8 by axis.", "Only the nearest neighbours are listed, so longer bonds may be left out."], "structure": {"origin_choice": 2, "cell": {"a": 4.234, "c": 9.566}, "sites": [["Ba", "2c", 0.25, 0.25, 0.3366], ["Zn", "2a", 0.75, 0.25, 0], ["As", "2c", 0.25, 0.25, 0.8455], ["F", "2b", 0.75, 0.25, 0.5]], "relaxed_in": "r²SCAN", "starting_structure": "a calculated one from the Materials Project"}, "values": {"host_band_gap_eV": 1.01, "stable_charges": [0, -1], "transition_levels": [{"charges": "0/-1", "above_valence_band_eV": 0.04, "below_conduction_band_eV": 0.97, "kind": "shallow acceptor"}], "formation_energy_with_fermi_level_at_valence_band_top_eV": {"0": 0.67, "-1": 0.7}, "formation_energy_with_fermi_level_in_mid_gap_eV": 0.2, "growth_for_these_energies": {"favours_the_defect": "most", "chemical_potentials_from_elements_at_0_K_eV": {"O": -3.02, "F": -5.04}, "in_equilibrium_with": ["solid BaZn₂As₂ from the Materials Project", "solid Ba₃As₂O₆ (structure by analogy)", "solid Ba₂ZnO₃ from the Materials Project"]}}, "ground_state": {"method": "r²SCAN", "program": "our DFT code", "energy_above_hull_meV_per_atom": 0, "magnetic_order": "none"}, "notes_on_the_results": {"notes": ["Aligned by the mean electrostatic potential, HSE06's valence-band top lies 0.23 eV below r²SCAN's, and its conduction-band bottom 0.19 eV above r²SCAN's, whose gap is 0.59 eV with the supercell's settings. Unless it is said below, a deep level stays put while those edges move, so its depth changes by that edge's shift.", "The formation energies and levels are from single points in our DFT code with r²SCAN, at the same k-point, on the structures that VASP relaxed: the perfect cell's and the defect's at a charge of −1. The elements' energies are our DFT code's too, as the chemical potentials are. The structures, the spins, the orbitals that decide which states count and the band masses are VASP's. So are r²SCAN's own gap and band edges above.", "The level (0/−1) is shallow: no deeper state of its hole was found by a search that began in PBEsol, and a hydrogen-like model with a calculated band mass of 0.74 free-electron masses binds it by roughly 0.038 eV.", "At a charge of −1, it has 4 Ba at 2.50 Å and 4 F at 3.09 Å, where F had 4 Ba at 2.63 Å and 4 F at 2.99 Å.", "F₂ and O₂ are taken as no richer than at 1000 K and 1 bar, and all else is at 0 K. With the Fermi level less than 0.30 eV below the conduction-band bottom its energy is below zero, so it would form until it had pushed the Fermi level back.", "The remaining notes are on the crystal's structure and ground state.", "At its size, the gap in r²SCAN is typically 20 to 40% too narrow, by our tests, and can be under half the real one."]}, "run_times": {"this_property": ["Our DFT code, r²SCAN single point, 3 runs: from 8 s (8 atoms, 64 k-points) to 60 s (48 atoms, 1 k-point, charged cell) on 4 vCPUs, summing to 94 s.", "Our DFT code, HSE06 single point (8 atoms, 147 k-points): 38 s on 16 vCPUs (AMD EPYC).", "Our DFT code, r²SCAN single point with band energies (8 atoms, 147 k-points, bands at 4 k-points): 7 s on 4 vCPUs (AMD EPYC).", "Our DFT code, r²SCAN DFPT Γ-point phonons, permittivity and Born charges with their ground state (8 atoms, 256 k-points, further k-points of its own for the field's response): 78 s on 16 vCPUs (AMD EPYC).", "pydefect, finite-size charge corrections, 6 runs: 2 to 3 s each on 4 vCPUs, summing to 14 s.", "Its runs, timed or not, include those on the perfect crystal, and any on an element, but not those behind its hull of competing phases."]}}